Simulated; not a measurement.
{"formula": "Mg2Ga6Ge", "space_group": "Immm", "property": "optical response and colour of a metal", "method": {"name": "r²SCAN", "program": "dft", "known_error": "In our tests on 21 metals, its reflectance near 633 nm missed the measured one by 4 percentage points in the median, but by 19 to 28 in copper, TiN and AuAl₂, and in an earlier test by 38 in VN."}, "notes": ["The spectrum is that of independent particles, without local fields or spin–orbit coupling. The free electrons' damping isn't calculated, but taken as 0.1 eV. The transitions between bands are smeared by 0.1 eV, and their lifetimes, which would smooth peaks and dips, are left out.", "A reflectance is a flat surface's at normal incidence, and the colour is that of its mirror reflection in daylight. They and ε are means over polarisations. The film is free-standing and has that mean ε, and the sunlight is AM1.5G. The sphere is far smaller than the wavelength, and a value for a range is a mean over photon energy.", "The lowest plasmon is taken as the first energy at which ε₁ rises through zero with an ε₂ under 2, or under 5 if that zero is sharp. The strongest peak of energy loss can lie far higher. Over 8 eV ε₁ often grazes zero, so the plasmon can be many eV wide, and another zero could have counted. Its energy hasn't been tested against measurement."], "structure": {"cell": {"a": 2.975, "b": 8.392, "c": 13.203}, "sites": [["Mg", "4g", 0, 0.3001, 0], ["Ga", "4i", 0, 0, 0.3529], ["Ga", "8l", 0, 0.3368, 0.3162], ["Ge", "2b", 0, 0.5, 0.5]], "relaxed_in": "r²SCAN", "starting_structure": "a calculated one from the Alexandria database"}, "values": {"unscreened_plasma_energy_of_free_electrons_eV": 8.31, "least_unscreened_plasma_energy_over_polarisations_eV": 8.11, "polarisation_of_plasmon_and_onset": "none, as they are those of the mean ε", "lowest_plasmon_eV": 13.89, "interband_onset_eV": null, "reflectance_percent": {"450 nm": 85, "550 nm": 84, "633 nm": 85, "650 nm": 85}, "permittivity_at_633_nm": {"ε1": -42, "ε2": 29}, "interband_ε2": {"0.5 eV": 205, "0.75 eV": 119, "1 eV": 76, "1.25 eV": 59, "1.5 eV": 44, "2 eV": 27, "3 eV": 9.1, "5 eV": 1.7}, "plasmonic_quality_−ε1/ε2_at_633_nm": 1.5, "colour_CIELAB": {"L*": 94, "a*": 0, "b*": -1, "C*": 1}, "sunlight_absorbed_by_an_opaque_piece_percent": 14, "daylight_through_a_10_nm_film_percent": 9, "width_of_hyperbolic_range_eV": 0.0, "absorption_of_a_small_sphere_in_water_um2_per_um3": {"400 to 700 nm": 4.2, "700 to 1350 nm": 1.3}, "mean_interband_ε2_from_800_to_2500_nm": 91}, "ground_state": {"method": "r²SCAN", "program": "dft", "energy_above_hull_meV_per_atom": 161, "magnetic_order": "none"}, "notes_on_the_results": {"notes": ["The free electrons' plasma energy is 8.31 eV (8.5 along a, 8.3 along b and 8.1 along c). With the transitions between bands, the lowest plasmon lies at 13.89 eV, where the mean ε₁ rises through zero and ε₂, with the free electrons' part, is 0.09.", "The mean ε₂ of the transitions between bands is already over 1 at 0.3 eV, the lowest energy that is looked at, so no onset is given. A clear window, in which it stays under 1 just above the plasmon, is looked for only where the plasmon lies under 5 eV.", "At 633 nm, by axis, ε is −28 + 30i along a, −52 + 24i along b and −47 + 32i along c. Depending on the polarisation, it reflects 78% along a, 89% along b and 86% along c, a contrast of 11 points.", "The absorption of a small sphere of it in water has no strong, clear peak between 0.5 and 5 eV, but rises to 38 μm² per μm³ by 5 eV. The sphere's plasmon needs ε₁ near −3.5 and a small ε₂."]}, "run_times": {"this_property": ["r²SCAN single point with independent-particle optics (9 atoms, 384 k-points, 107 bands, k·p interpolation between the k-points): 2.1 min on 4 vCPUs (AMD EPYC)."]}}